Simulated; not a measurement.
{"formula": "LaRu2", "space_group": "Fd-3m", "property": "phonon spectrum", "method": {"name": "harmonic phonons by finite displacements in r²SCAN", "program": "Our DFT code for the forces and phonopy 4.13 for the interpolation, with our own scripts for the force constants and sums", "known_error": "In our tests of r²SCAN, 11 of 136 crystals with a measured structure had an imaginary mode, and in 7 crystals whose lowest mode was at 20i to 73i cm⁻¹, VASP's lay within 9 cm⁻¹ of it."}, "notes": ["The force constants are from frozen waves at 4 distinct wavevectors, on a superlattice that is at least 10 Å across.", "Its magnetic state has less symmetry than its space group, as has any distortion that comes with it, which can split modes, and where it makes two kinds of one named point, the softer is listed.", "The electrons are smeared by 0.15 eV, which weakens any anomaly that comes from the Fermi surface.", "The zone's boundary is listed only where a wave doubles the cell.", "The k-points can move a metal's low modes far: in our tests a denser mesh raised one by half in one metal, and made a large imaginary one real in another.", "The spectrum is that of this magnetic state, and weak moments that the real metal lacks could hide an instability.", "The dispersion's lines are in the reciprocal axes of the conventional cell, and run from Γ up to the wave that doubles the primitive cell. A point with * is interpolated, which is least sure for the lowest branches, and can make a real mode imaginary. The moments make some equivalent directions unlike. Each line is only one of those, and its indices don't say which.", "A negative frequency is an imaginary one.", "The remaining notes are on the crystal's structure and ground state.", "A real form can lie above another if it is made at high pressure or temperature. DFT can also misrank two forms, as r²SCAN puts rutile above anatase, and hcp Co above bcc."], "caution": "Some of these results are doubtful; see the notes after them.", "values": {"has_imaginary_modes": true, "most_imaginary_frequency_cm-1": -44, "most_imaginary_at": "Γ", "highest_frequency_cm-1": 226, "optical_frequencies_at_gamma_cm-1": [-44, -44, 42, 81, 81, 94, 94, 100, 111, 116, 116, 138, 138, 142, 226], "frequencies_at_zone_boundary_cm-1": {"L": [-30, -30, 7, 7, 59, 59, 86, 102, 102, 109, 109, 118, 121, 121, 149, 149, 155, 198], "X": [50, 53, 62, 67, 69, 79, 87, 90, 96, 98, 110, 113, 116, 120, 159, 160, 168, 170]}, "dispersion_cm-1": {"(ζ, 0, 0)": {"ζ = 0": [-44, -44, 0, 0, 0, 42, 81, 81, 94, 94, 100, 111, 116, 116, 138, 138, 142, 226], "ζ = 1/4*": [-26, -22, 19, 21, 42, 57, 71, 84, 94, 94, 101, 110, 110, 124, 134, 144, 144, 224], "ζ = 1/2*": [21, 23, 51, 56, 61, 75, 89, 92, 94, 98, 98, 104, 106, 119, 132, 152, 153, 214], "ζ = 3/4*": [39, 39, 51, 73, 82, 86, 90, 90, 96, 96, 96, 111, 111, 129, 135, 158, 158, 196], "ζ = 1": [50, 53, 62, 67, 69, 79, 87, 90, 96, 98, 110, 113, 116, 120, 159, 160, 168, 170]}, "(ζ, ζ, 0)": {"ζ = 0": [-44, -44, 0, 0, 0, 42, 81, 81, 94, 94, 100, 111, 116, 116, 138, 138, 142, 226], "ζ = 1/4*": [-24, 14, 31, 45, 57, 71, 72, 80, 94, 95, 101, 107, 112, 129, 136, 142, 149, 221], "ζ = 1/2*": [-11, 44, 54, 61, 68, 77, 86, 90, 100, 102, 112, 118, 124, 133, 142, 147, 152, 203], "ζ = 3/4*": [46, 50, 57, 61, 72, 78, 87, 95, 101, 102, 107, 112, 126, 139, 146, 157, 162, 178], "ζ = 1": [50, 53, 62, 67, 69, 79, 87, 90, 96, 98, 110, 113, 116, 120, 159, 160, 168, 170]}, "(ζ, ζ, ζ)": {"ζ = 0": [-44, -44, 0, 0, 0, 42, 81, 81, 94, 94, 100, 111, 116, 116, 138, 138, 142, 226], "ζ = 1/8*": [-37, -16, 13, 13, 42, 52, 78, 79, 92, 94, 101, 108, 117, 120, 139, 140, 144, 224], "ζ = 1/4*": [-22, -14, 31, 46, 69, 70, 72, 89, 95, 98, 103, 105, 123, 125, 141, 142, 146, 218], "ζ = 3/8*": [-10, 14, 42, 48, 63, 67, 86, 96, 97, 107, 109, 123, 128, 136, 141, 147, 147, 208], "ζ = 1/2": [16, 30, 37, 39, 62, 69, 84, 96, 110, 111, 113, 125, 129, 131, 148, 149, 155, 200]}}, "density_of_states": {"bin_width_cm-1": 20, "percent_of_modes": [2, 6, 11, 11, 17, 19, 10, 15, 1, 3, 2, 0], "percent_imaginary": 2.1}, "mean_frequency_cm-1": null, "zero_point_energy_meV_per_atom": null, "vibrational_entropy_J_per_K_mol_atoms": null, "isochoric_heat_capacity_J_per_K_mol_atoms": null}, "structure": {"origin_choice": 2, "cell": {"a": 7.69}, "sites": [["La", "8a", 0.125, 0.125, 0.125], ["Ru", "16d", 0.5, 0.5, 0.5]], "relaxed_in": "r²SCAN", "starting_structure": "a measured one from the Crystallography Open Database"}, "ground_state": {"method": "r²SCAN", "program": "our DFT code", "energy_above_hull_meV_per_atom": 62, "magnetic_order": "antiferromagnetic", "kind_of_order_is_decided_in_this_method": false}, "notes_on_the_results": {"notes": ["The imaginary modes weren't calculated again with more k-points, although too few can make one where the bands are steep.", "There are imaginary modes at 2 of the 4 wavevectors that were calculated. The lowest calculated mode is 44i cm⁻¹ at Γ. It has 88% of its kinetic energy on Ru and 12% on La. Ru moves furthest. So in r²SCAN the crystal would distort at 0 K, but that functional can invent such a mode in a magnetic metal. In our test it gave a stable ferromagnet (hcp Co) a mode of about 250i cm⁻¹ in two codes, where PBEsol has a real one at 266 cm⁻¹.", "The sums over the modes don't count as values, since they need every mode to be real. With every imaginary mode, which is 2.1% of all, taken as a real one of the same size, the sums over the zone give a mean frequency of 100 cm⁻¹, a zero-point energy of 18.6 meV per atom, and at 298 K an entropy of 47.0 and a heat capacity of 24.4 J/(K·mol of atoms).", "The forces are those of its calculated antiferromagnetic order at 0 K.", "The remaining notes are on the crystal's structure and ground state.", "Another structure of this formula, one built by analogy with a form of LaOs₂, in space group P6_3/mmc, lies 25 meV per atom below the crystal.", "The magnetic order is undecided, since the lowest states are too close to rank with confidence. DFT often gives a metal weak moments that the real one lacks, so this one's may not be real.", "In its magnetic order, a distortion strains the crystal by up to 2.2%, which is averaged out in the structure that is given.", "The ground state leaves out spin–orbit coupling, which is strong on Ru, and can change or remove the moments, and with them the order and any gap."]}, "run_times": {"this_property": ["Our DFT code, r²SCAN single point, 25 runs (spin-polarised): from 28 s (12 atoms, 500 k-points) to 10 min (24 atoms, 250 k-points) on 16 vCPUs, summing to 2.2 h.", "phonopy, phonon spectrum and thermal properties from given force constants (6 atoms): 2 s on 4 vCPUs (AMD EPYC).", "phonopy, phonon density of states from given force constants (6 atoms): 2 s on 4 vCPUs (AMD EPYC).", "phonopy, phonon dispersion from given force constants (6 atoms): 2 s on 4 vCPUs (AMD EPYC).", "Together these used 35 vCPU-hours."]}}